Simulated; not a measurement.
{"formula": "Ta4Nb3Au", "space_group": "Pmmm", "property": "orbital make-up of the electronic states", "method": {"name": "r²SCAN, with Löwdin's projections of the states", "program": "our DFT code", "known_error": "In our tests on 61 crystals, our DFT code and VASP agreed within 0.05 eV on a centre and 1 point on a share nine times in ten, but another choice of orbitals often changes a share by 10 to 60% of itself, and typically moves a centre by 0.1 eV, or by 0.3 for an early metal's d and 0.7 for a metal's p."}, "notes": ["Our DFT code projects the states on free atoms' orbitals, made orthogonal by Löwdin's method, and our own script averages over energy, so counts and shares are approximate.", "A shell's centre is the mean energy of the middle 80% of its filled states, over all its element's atoms, and its marks are the means around their 10% and 90% points. Its count includes its share of the bonds, so a formally empty shell has one too.", "Energies are from the Fermi level, and states are counted down to −12 eV, or −17 for Ta 5d and Nb 4d. A shell may have gaps between its marks, so its centre is a mean and needn't be a level. Weight in a distant band can pull a mark far out, and the centre too.", "Densities of states are of both spins, and are converged to about 5%, except beside narrow peaks and in dips. Those at the Fermi level are averaged over about 0.1 eV, so beside a steep edge they take in its tail.", "The rest of the states lies in shells that aren't named, such as most elements' outer s, or in no orbital, as between the atoms. Most metals' empty p shells aren't projected on, so their neighbours' counts and shares take in part of that weight.", "These states are calculated without spin–orbit coupling, which would split Au 5d and Ta 5d."], "values": {"filled_shells": {"Ta 5d": {"electrons_per_atom": 3.9, "centre_eV": -1.89, "lower_mark_eV": -4.5, "upper_mark_eV": -0.5}, "Nb 4d": {"electrons_per_atom": 4.4, "centre_eV": -1.82, "lower_mark_eV": -3.8, "upper_mark_eV": -0.4}, "Au 5d": {"electrons_per_atom": 9.4, "centre_eV": -5.75, "lower_mark_eV": -6.3, "upper_mark_eV": -3.8}}, "states_at_the_fermi_level_per_eV_per_atom": 0.85, "mean_states_per_eV_per_atom_in_ranges_from_the_fermi_level": {"−1.5 to 0 eV": 1.22, "−0.3 to 0 eV": 0.87, "0 to 0.3 eV": 0.88, "0 to 1.5 eV": 0.64}, "shares_at_the_fermi_level_percent": {"Ta 5d": 46, "Nb 4d": 35, "Au 5d": 3, "the rest": 15}, "states_at_the_fermi_level_per_eV_per_atom_of_its_element": {"Ta 5d": 0.79, "Nb 4d": 0.81, "Au 5d": 0.2}}, "structure": {"cell": {"a": 3.367, "b": 4.685, "c": 9.037}, "sites": [["Ta", "1a", 0, 0, 0], ["Ta", "1c", 0, 0, 0.5], ["Ta", "2r", 0, 0.5, 0.2457], ["Nb", "1f", 0.5, 0.5, 0], ["Nb", "2s", 0.5, 0, 0.2551], ["Au", "1h", 0.5, 0.5, 0.5]], "relaxed_in": "r²SCAN", "starting_structure": "a calculated one from the Alexandria database"}, "ground_state": {"method": "r²SCAN", "program": "our DFT code", "energy_above_hull_meV_per_atom": 42, "magnetic_order": "none"}, "notes_on_the_results": {"notes": ["Within 1.5 eV of the Fermi level the density of states, per eV and atom and averaged over about 0.1 eV, is highest (1.44) at −0.80 eV. It stays above half of that from −2.33 to +0.58 eV, which reaches beyond those 1.5 eV. Within 1.5 eV of the Fermi level it is lowest (0.41) at +1.20 eV."]}, "run_times": {"this_property": ["Our DFT code, r²SCAN single point with density of states (8 atoms, 352 k-points, 2,240-point k-mesh for the density of states): 21 s on 16 vCPUs (AMD EPYC)."]}}